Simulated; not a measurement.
{"series": "Core levels of the products of the adsorption of compounds of P on hydroxylated α-Al₂O₃(0001), with 15.3 bridging OH per nm²", "what_changes": "the ligands", "about": "These values are gathered from the members' own records, and the series may have further members that aren't given here. A pair of members is compared in the methods that have both. The methods disagree on it if two put it in opposite orders, each by more than any stated margin, and it's otherwise too close to tell if one is within that margin. Signs are counted likewise. A percentage is null where the mean size is within the margin. Agreement between methods doesn't show that they're right.", "quantities": [{"quantity": "P 2p3/2 binding energy from the clean face's vacuum level, in eV", "methods_and_checks": ["Plane-wave PAW DFT in VASP 6.6.1, as the difference of total energies with and without a core hole, corrected on a surface for the hole's periodic images. Each functional takes the same structure, which r²SCAN+rVV10 in our DFT code relaxed, mostly from a learned potential's proposal. Each element's binding energies are tied to one measured line, so the functionals' agreement on their size shows little, and it's their changes between members that test them. The runs have a frozen core, and on our test molecules r²SCAN's 2p shifts of Al, Si, P and S were on average 6 to 7% larger than all-electron PySCF's, by up to 0.6 eV, and some metals' were off by as large a share or more. A small shift whose initial- and final-state parts nearly cancel can be off by a larger one. A member with unlike atoms of an element gives the sort that its note names. Unless the quantity names an element, that atom can be of another element from one member to the next, as the one that binds comes first. Outside metals each face has its own zero, its vacuum level, so a change of binding energy between faces includes that of their potentials, and spectra wouldn't show it as it stands. Members can differ in their site and coverage, and their own records have the known errors."], "members": [{"member": "PCl3", "note": "2p3/2 of P in Cl2P, bonded to 2 Cl, and to O of the surface; its sort is unchecked against measurements", "r²SCAN": 137.17, "HSE06": 137.34, "PBEsol": 137.01}, {"member": "PF5", "note": "2p3/2 of P in F4P, bonded to 4 F, and to O of the surface; its sort is unchecked against measurements", "r²SCAN": 141.28, "HSE06": 141.44, "PBEsol": 140.8}], "agreement": {"margin": 0.1, "all methods": {"on_each_member's_sign": {"agree": 2, "disagree": 0}, "on_each_pair's_order": {"agree": 1, "disagree": 0}}, "HSE06 against r²SCAN": {"on_each_member's_sign": {"agree": 2, "disagree": 0}, "on_each_pair's_order": {"agree": 1, "disagree": 0}, "mean_difference": 0.165, "mean_absolute_difference_as_percent_of_the_mean_size": 0.1, "mean_absolute_difference_in_changes_between_members_as_percent_of_their_mean_size": 0.2}, "PBEsol against r²SCAN": {"on_each_member's_sign": {"agree": 2, "disagree": 0}, "on_each_pair's_order": {"agree": 1, "disagree": 0}, "mean_difference": -0.32, "mean_absolute_difference_as_percent_of_the_mean_size": 0.2, "mean_absolute_difference_in_changes_between_members_as_percent_of_their_mean_size": 7.8}}}, {"quantity": "shift of the named atom's line from the free molecule's, in eV", "methods_and_checks": ["Plane-wave PAW DFT in VASP 6.6.1, as the difference of total energies with and without a core hole, corrected on a surface for the hole's periodic images. Each functional takes the same structure, which r²SCAN+rVV10 in our DFT code relaxed, mostly from a learned potential's proposal. Each element's binding energies are tied to one measured line, so the functionals' agreement on their size shows little, and it's their changes between members that test them. The runs have a frozen core, and on our test molecules r²SCAN's 2p shifts of Al, Si, P and S were on average 6 to 7% larger than all-electron PySCF's, by up to 0.6 eV, and some metals' were off by as large a share or more. A small shift whose initial- and final-state parts nearly cancel can be off by a larger one. A member with unlike atoms of an element gives the sort that its note names. Unless the quantity names an element, that atom can be of another element from one member to the next, as the one that binds comes first. Outside metals each face has its own zero, its vacuum level, so a change of binding energy between faces includes that of their potentials, and spectra wouldn't show it as it stands. Members can differ in their site and coverage, and their own records have the known errors."], "members": [{"member": "PCl3", "note": "2p3/2 of P in Cl2P, bonded to 2 Cl, and to O of the surface; counted from free PCl3's P bonded to 3 Cl; its sort is unchecked against measurements", "r²SCAN": -2.69, "HSE06": -2.65, "PBEsol": -2.72}, {"member": "PF5", "note": "2p3/2 of P in F4P, bonded to 4 F, and to O of the surface; counted from free PF5's P bonded to 5 F; its sort is unchecked against measurements", "r²SCAN": -3.22, "HSE06": -3.24, "PBEsol": -3.21}], "agreement": {"margin": 0.1, "all methods": {"on_each_member's_sign": {"agree": 2, "disagree": 0}, "on_each_pair's_order": {"agree": 1, "disagree": 0}}, "HSE06 against r²SCAN": {"on_each_member's_sign": {"agree": 2, "disagree": 0}, "on_each_pair's_order": {"agree": 1, "disagree": 0}, "mean_difference": 0.01, "mean_absolute_difference_as_percent_of_the_mean_size": 1.0, "mean_absolute_difference_in_changes_between_members_as_percent_of_their_mean_size": 11.3}, "PBEsol against r²SCAN": {"on_each_member's_sign": {"agree": 2, "disagree": 0}, "on_each_pair's_order": {"agree": 1, "disagree": 0}, "mean_difference": -0.01, "mean_absolute_difference_as_percent_of_the_mean_size": 0.7, "mean_absolute_difference_in_changes_between_members_as_percent_of_their_mean_size": 7.5}}}, {"quantity": "shift from the substrate's own line, of a surface atom that the species has changed, in eV", "methods_and_checks": ["Plane-wave PAW DFT in VASP 6.6.1, as the difference of total energies with and without a core hole, corrected on a surface for the hole's periodic images. Each functional takes the same structure, which r²SCAN+rVV10 in our DFT code relaxed, mostly from a learned potential's proposal. Each element's binding energies are tied to one measured line, so the functionals' agreement on their size shows little, and it's their changes between members that test them. The runs have a frozen core, and on our test molecules r²SCAN's 2p shifts of Al, Si, P and S were on average 6 to 7% larger than all-electron PySCF's, by up to 0.6 eV, and some metals' were off by as large a share or more. A small shift whose initial- and final-state parts nearly cancel can be off by a larger one. A member with unlike atoms of an element gives the sort that its note names. Unless the quantity names an element, that atom can be of another element from one member to the next, as the one that binds comes first. Outside metals each face has its own zero, its vacuum level, so a change of binding energy between faces includes that of their potentials, and spectra wouldn't show it as it stands. Members can differ in their site and coverage, and their own records have the known errors."], "members": [{"member": "PCl3", "note": "1s of surface O bonded to Al, and to P of the species; its sort is unchecked against measurements", "r²SCAN": 1.74, "HSE06": 1.72, "PBEsol": 1.67}, {"member": "PF5", "note": "2p3/2 of surface Al bonded to 5 O, and to F of the species; the mean of 1 at 0.15 and 1 at 0.53 in r²SCAN; its sort is unchecked against measurements", "r²SCAN": 0.34, "HSE06": 0.35, "PBEsol": 0.33}], "agreement": {"margin": 0.1, "all methods": {"on_each_member's_sign": {"agree": 2, "disagree": 0}, "on_each_pair's_order": {"agree": 1, "disagree": 0}}, "HSE06 against r²SCAN": {"on_each_member's_sign": {"agree": 2, "disagree": 0}, "on_each_pair's_order": {"agree": 1, "disagree": 0}, "mean_difference": -0.005, "mean_absolute_difference_as_percent_of_the_mean_size": 1.4, "mean_absolute_difference_in_changes_between_members_as_percent_of_their_mean_size": 2.1}, "PBEsol against r²SCAN": {"on_each_member's_sign": {"agree": 2, "disagree": 0}, "on_each_pair's_order": {"agree": 1, "disagree": 0}, "mean_difference": -0.04, "mean_absolute_difference_as_percent_of_the_mean_size": 3.8, "mean_absolute_difference_in_changes_between_members_as_percent_of_their_mean_size": 4.3}}}]}